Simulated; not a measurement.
{"formula": "La2YNi2B2N3", "space_group": "I4/mmm", "property": "optical response and colour of a metal", "method": {"name": "r²SCAN", "program": "dft", "known_error": "In our tests on 21 metals, its reflectance near 633 nm missed the measured one by 4 percentage points in the median, but by 19 to 28 in copper, TiN and AuAl₂, and in an earlier test by 38 in VN."}, "notes": ["The spectrum is that of independent particles, without local fields or spin–orbit coupling. The free electrons' damping isn't calculated, but taken as 0.1 eV. The transitions between bands are smeared by 0.1 eV, and their lifetimes, which would smooth peaks and dips, are left out.", "A reflectance is a flat surface's at normal incidence, and the colour is that of its mirror reflection in daylight. They and ε are means over polarisations. The film is free-standing and has that mean ε, and the sunlight is AM1.5G. The sphere is far smaller than the wavelength, and a value for a range is a mean over photon energy.", "r²SCAN misplaces the f levels of La, so the transitions from or to them are unreliable.", "The lowest plasmon is taken as the first energy at which ε₁ rises through zero with an ε₂ under 2, or under 5 if that zero is sharp. The strongest peak of energy loss can lie far higher. Over 8 eV ε₁ often grazes zero, so the plasmon can be many eV wide, and another zero could have counted. Its energy hasn't been tested against measurement."], "structure": {"cell": {"a": 3.662, "c": 19.947}, "sites": [["La", "4e", 0, 0, 0.3737], ["Y", "2a", 0, 0, 0], ["Ni", "4d", 0, 0.5, 0.25], ["B", "4e", 0, 0, 0.193], ["N", "2b", 0, 0, 0.5], ["N", "4e", 0, 0, 0.1201]], "relaxed_in": "r²SCAN", "starting_structure": "a calculated one from the Open Quantum Materials Database"}, "values": {"unscreened_plasma_energy_of_free_electrons_eV": 3.88, "least_unscreened_plasma_energy_over_polarisations_eV": 2.7, "polarisation_of_plasmon_and_onset": "across c", "lowest_plasmon_eV": 13.05, "interband_onset_eV": null, "reflectance_percent": {"450 nm": 33, "550 nm": 31, "633 nm": 32, "650 nm": 32}, "permittivity_at_633_nm": {"ε1": 5.7, "ε2": 6.4}, "interband_ε2": {"0.5 eV": 32, "0.75 eV": 13, "1 eV": 5.1, "1.25 eV": 4.1, "1.5 eV": 4.3, "2 eV": 6.7, "3 eV": 8.0, "5 eV": 5.5}, "colour_CIELAB": {"L*": 63, "a*": 3, "b*": -1, "C*": 3}, "sunlight_absorbed_by_an_opaque_piece_percent": 56, "daylight_through_a_10_nm_film_percent": 44, "width_of_hyperbolic_range_eV": 0.0, "absorption_of_a_small_sphere_in_water_um2_per_um3": {"400 to 700 nm": 17, "700 to 1350 nm": 15}, "mean_interband_ε2_from_800_to_2500_nm": 9.7}, "ground_state": {"method": "r²SCAN", "program": "dft", "energy_above_hull_meV_per_atom": 47, "magnetic_order": "none"}, "notes_on_the_results": {"notes": ["The free electrons' plasma energy is 3.88 eV (4.3 across c and 2.7 along c). The plasmon is given for light polarised across c, where the crystal conducts best. That polarisation's ε₁ first rises through zero at 1.60 eV, but with an ε₂ of 5.7 that is too damped to count as a plasmon. The lowest zero that is sharp, or has little loss, is the plasmon at 13.05 eV.", "Up to 8 eV, the mean ε₂ of the transitions between bands has local peaks of 9.4 at 2.4 eV and 6.4 at 5.3 eV. For light polarised across c, the ε₂ of the transitions between bands is already over 1 at 0.3 eV, the lowest energy that is looked at, so no onset is given. A clear window, in which it stays under 1 just above the plasmon, is looked for only where the plasmon lies under 5 eV.", "At 633 nm, depending on the polarisation, it reflects 30% across c and 38% along c, a contrast of 8 points.", "Between 0.5 and 5 eV, a small sphere of it in water absorbs with its most prominent peak at 4.00 eV, where its cross-section for each volume is 40 μm² per μm³ and ε is −0.70 + 5.1i for the polarisation that absorbs most. The sphere's plasmon needs ε₁ near −3.5 and a small ε₂.", "From 2.89 eV to 4.08 eV, ε₁ is negative for one polarisation and positive for another, and that is the widest of several such stretches. But to count as hyperbolic it has to be larger in size than ε₂ in both, and no such range is 0.05 eV wide. Within that stretch it comes nearest at 3.76 eV, where ε is 3.9 + 5.2i across c and −1.7 + 7.2i along c."]}, "run_times": {"this_property": ["r²SCAN single point with independent-particle optics (10 atoms, 576 k-points, 130 bands, k·p interpolation between the k-points): 75 s on 4 vCPUs (AMD EPYC)."]}}